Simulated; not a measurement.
{"formula": "LaAgSi", "space_group": "Immm", "property": "optical response and colour of a metal", "method": {"name": "r²SCAN", "program": "dft", "known_error": "In our tests on 21 metals, its reflectance near 633 nm missed the measured one by 4 percentage points in the median, but by 19 to 28 in copper, TiN and AuAl₂, and in an earlier test by 38 in VN."}, "notes": ["The spectrum is that of independent particles, without local fields or spin–orbit coupling. The free electrons' damping isn't calculated, but taken as 0.1 eV. The transitions between bands are smeared by 0.1 eV, and their lifetimes, which would smooth peaks and dips, are left out.", "A reflectance is a flat surface's at normal incidence, and the colour is that of its mirror reflection in daylight. They and ε are means over polarisations. The film is free-standing and has that mean ε, and the sunlight is AM1.5G. The sphere is far smaller than the wavelength, and a value for a range is a mean over photon energy. The dip is the lowest clear local minimum from 390 to 750 nm, and its place is only rough.", "r²SCAN puts the filled d bands of Ag too high, so any transitions from them begin too low, in a true metal by some tenths of an eV. r²SCAN misplaces the f levels of La, so the transitions from or to them are unreliable.", "The lowest plasmon is taken as the first energy at which ε₁ rises through zero with an ε₂ under 2, or under 5 if that zero is sharp. The strongest peak of energy loss can lie far higher. Over 8 eV ε₁ often grazes zero, so the plasmon can be many eV wide, and another zero could have counted. Its energy hasn't been tested against measurement."], "caution": "The crystal's structure or ground state is in some doubt; see the notes after the results.", "structure": {"cell": {"a": 4.416, "b": 7.738, "c": 8.3}, "sites": [["La", "4i", 0, 0, 0.2557], ["Ag", "4g", 0, 0.3211, 0], ["Si", "4h", 0, 0.3456, 0.5]], "relaxed_in": "r²SCAN", "starting_structure": "a calculated one from the Alexandria database"}, "values": {"unscreened_plasma_energy_of_free_electrons_eV": 1.75, "least_unscreened_plasma_energy_over_polarisations_eV": 1.44, "polarisation_of_plasmon_and_onset": "along a", "lowest_plasmon_eV": 12.73, "interband_onset_eV": null, "reflectance_percent": {"450 nm": 41, "550 nm": 49, "633 nm": 46, "650 nm": 46}, "permittivity_at_633_nm": {"ε1": 4.9, "ε2": 15}, "dip_in_reflectance": {"wavelength_nm": 400, "reflectance_percent": 35}, "interband_ε2": {"0.5 eV": 43, "0.75 eV": 30, "1 eV": 24, "1.25 eV": 25, "1.5 eV": 21, "2 eV": 15, "3 eV": 8.6, "5 eV": 7.0}, "colour_CIELAB": {"L*": 75, "a*": -6, "b*": 6, "C*": 9}, "sunlight_absorbed_by_an_opaque_piece_percent": 50, "daylight_through_a_10_nm_film_percent": 28, "width_of_hyperbolic_range_eV": 0.0, "absorption_of_a_small_sphere_in_water_um2_per_um3": {"400 to 700 nm": 18, "700 to 1350 nm": 5.8}, "mean_interband_ε2_from_800_to_2500_nm": 28}, "ground_state": {"method": "r²SCAN", "program": "dft", "energy_above_hull_meV_per_atom": 24, "magnetic_order": "none"}, "notes_on_the_results": {"notes": ["The free electrons' plasma energy is 1.75 eV (2.0 along a, 1.8 along b and 1.4 along c). The plasmon is given for light polarised along a, where the crystal conducts best. That polarisation's ε₁ first rises through zero at 0.27 eV, but with an ε₂ of 57 that is too damped to count as a plasmon. The lowest zero that is sharp, or has little loss, is the plasmon at 12.73 eV. By axis, the lowest plasmons are: none under 8 eV (a zero at 0.27 eV is too damped) along a, none under 8 eV (a zero at 0.13 eV is too damped) along b and 6.69 eV (a zero at 0.17 eV is too damped) along c.", "Up to 8 eV, the mean ε₂ of the transitions between bands has a local peak of 11 at 3.7 eV. For light polarised along a, the ε₂ of the transitions between bands is already over 1 at 0.3 eV, the lowest energy that is looked at, so no onset is given. A clear window, in which it stays under 1 just above the plasmon, is looked for only where the plasmon lies under 5 eV.", "At 633 nm, by axis, ε is 6.0 + 15i along a, −0.15 + 16i along b and 9.0 + 14i along c. Depending on the polarisation, it reflects 45% along a, 50% along b and 42% along c, a contrast of 8 points.", "The absorption of a small sphere of it in water has no strong, clear peak between 0.5 and 5 eV, but rises to 66 μm² per μm³ by 5 eV. The sphere's plasmon needs ε₁ near −3.5 and a small ε₂.", "From 4.52 eV to 5.49 eV, ε₁ is negative for one polarisation and positive for another, and that is the widest of several such stretches. But to count as hyperbolic it has to be larger in size than ε₂ in both, and no such range is 0.05 eV wide. Within that stretch it comes nearest at 5.00 eV, where ε is −1.5 + 7.5i along a, 1.8 + 8.0i along b and −1.3 + 5.3i along c.", "The remaining notes are on the crystal's structure and ground state.", "The crystal lies 24 meV per atom above another structure of this formula, one built by analogy with a form of NdAgSi, in space group P6_3/mmc."]}, "run_times": {"this_property": ["r²SCAN single point with independent-particle optics (6 atoms, 500 k-points, 250-point k-mesh for the optics, 100 bands, k·p interpolation between the k-points): 49 s on 4 vCPUs (AMD EPYC)."]}}